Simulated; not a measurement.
{"formula": "Ba2ZnMoO6", "space_group": "Fm-3m", "property": "relaxed structure and formation energy", "method": {"name": "r²SCAN", "program": "dft", "known_error": "On oxides and halides in our tests, it missed measured formation enthalpies by 0.07 eV per atom and volumes by 1% on average. Its competing phases and elements may have used any of our builds. Put on one zero, their energies agreed within 0.13 meV per atom in nine of ten, but about one magnetic run in fifty ended in another state."}, "notes": ["A learned potential took the relaxation's first steps, and DFT finished it. No distortion of lower symmetry was looked for, except any that an order of spins or orbitals brings, so the crystal may be unstable against one.", "The hull is built from a list of measured and predicted phases of these elements, in the same method. Most of those were relaxed by a learned potential and then loosely by DFT, which in a few left the potential's cell as it was.", "In our tests the cohesive energies of 22 transition metals missed by 0.4 eV per atom on average, and a compound carries its elements' errors in proportion.", "The formation energy is relative to bcc Ba, hcp Zn, bcc Mo and O₂ molecules.", "Our list of phases has no other structure of this formula, so none was compared.", "The relaxed crystal is itself among the listed phases, one from the Materials Project.", "The gap in r²SCAN is typically 20 to 30% too narrow, by our tests."], "values": {"formation_energy_eV_per_atom": -2.592, "energy_above_hull_meV_per_atom": 0, "cohesive_energy_eV_per_atom": 5.41, "band_gap_eV": 2.58, "gap_is_direct": false, "least_direct_gap_eV": 2.71, "density_g_per_cm3": 6.62, "volume_Å3_per_atom": 13.34, "magnetic_order": "none", "dimensions_of_bonding": 3, "is_polar": false, "nearest_neighbours_Å": {"Mo–O": 1.93, "Zn–O": 2.13, "Ba–O": 2.87}, "neighbours": {"Ba": "12 O at 2.87 Å [BaO₁₂ cuboctahedron]", "Zn": "6 O at 2.13 Å [ZnO₆ octahedron]", "Mo": "6 O at 1.93 Å [MoO₆ octahedron]", "O": "1 Mo at 1.93 Å, 1 Zn at 2.13 Å (Mo–O–Zn 180°) and 4 Ba at 2.87 Å"}, "shortest_distances_of_other_pairs_Å": {"Ba–Zn": 3.51, "Ba–Mo": 3.51}, "lowest_mixture_of_other_formulas": [{"formula": "Ba2MoO5", "space_group": "Pna2_1", "share_of_atoms": 0.8, "formation_energy_eV_per_atom": -2.823, "structure_is_by_analogy": true}, {"formula": "ZnO", "space_group": "P6_3mc", "share_of_atoms": 0.2, "formation_energy_eV_per_atom": -1.636, "structure_is_from": "the Materials Project"}], "energy_above_that_mixture_meV_per_atom": -6}, "structure": {"cell": {"a": 8.111}, "sites": [["Ba", "8c", 0.25, 0.25, 0.25], ["Zn", "4a", 0, 0, 0], ["Mo", "4b", 0.5, 0.5, 0.5], ["O", "24e", 0.2626, 0, 0]], "relaxed_in": "r²SCAN", "before_relaxation": {"source": "a calculated one from the Materials Cloud three-dimensional crystals database, as copied in the data set Massive Atomic Diversity", "space_group": "Fm-3m", "cell": {"a": 8.076}, "sites": [["Ba", "8c", 0.25, 0.25, 0.25], ["Zn", "4a", 0, 0, 0], ["Mo", "4b", 0.5, 0.5, 0.5], ["O", "24e", 0.2617, 0, 0]]}}, "notes_on_the_results": {"notes": ["Through its 12 O, Ba shares faces with 6 Ba, 4 Zn and 4 Mo, and corners with 12 Ba. Through its 6 O, Zn shares faces with 8 Ba, and corners with 6 Mo. Through its 6 O, Mo shares faces with 8 Ba, and corners with 6 Zn.", "No moments survive from a start with parallel spins.", "The band gap is indirect, from a point near k = (0.45, 0.45, 0.04) to X. The least direct gap lies at X. Here k is in the reciprocal axes of the conventional cell."]}, "run_times": {"relaxation_and_ground_state": ["r²SCAN single point, 2 runs (10 atoms): 4 s (7×7×7 k-mesh) and 15 s (4×4×4 k-mesh, spin-polarised) on 4 vCPUs (AMD EPYC).", "r²SCAN relaxation (10 atoms, 4×4×4 k-mesh, 4 steps): 4 s on 4 vCPUs (AMD EPYC 9R45).", "r²SCAN single point with band energies, 3 runs (10 atoms, 4×4×4 k-mesh): from 5 s (bands at 21 k-points) to 7 s (bands at 17 k-points) on 4 vCPUs (Intel Xeon 6975P-C), summing to 18 s.", "Together these used 2.7 vCPU-minutes."]}}